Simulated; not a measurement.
{"formula": "CuMnInSe3", "space_group": "Cm", "property": "piezoelectric response", "method": {"name": "r²SCAN+rVV10, from the Berry phases and stresses of strained cells, the Born charges and the vibrations at Γ, at 0 K, with those charges from Berry phases, and with the electronic permittivity in PBEsol+U (U = 3.9 eV on Mn), in its magnetic order and averaged over that order's domains", "program": "dft", "known_error": "In our tests of r²SCAN on three crystals like wurtzite, d₃₃ was 2 to 20% from the measured one, and a soft crystal's coefficients, or those whose electrons' and atoms' parts largely cancel, can be much further off; none of those tests was on a magnet."}, "notes": ["The coefficients are the independent ones of one structural domain, in Voigt's notation, with x along a and y in the plane of a and b. e is for a held strain, and d for a free crystal. Both change sign in the inverted crystal.", "The remaining notes are on the crystal's structure and ground state.", "Without a U, the gap in r²SCAN+rVV10 of a compound with moments on an open d shell can be several times too narrow.", "r²SCAN+rVV10 can choose the wrong magnetic order, or give one to a crystal that really has none."], "caution": "Some of these results are doubtful; see the notes after them.", "structure": {"cell": {"a": 13.602, "b": 4.104, "c": 5.775, "beta": 115.13}, "sites": [["Cu", "2a", 0, 0, 0], ["Mn", "2a", 0.3407, 0, 0.3521], ["In", "2a", 0.6657, 0, 0.6893], ["Se", "2a", 0.1631, 0, 0.402], ["Se", "2a", 0.4975, 0, 0.7837], ["Se", "2a", 0.8455, 0, 0.1049]], "relaxed_in": "r²SCAN+rVV10", "starting_structure": "a calculated one, made by putting other elements into a structure from the Materials Project or the Crystallography Open Database and relaxing it with the learned potential PET-OMat"}, "values": {"largest_longitudinal_e_C_per_m2": null, "largest_longitudinal_d_pC_per_N": null, "largest_shear_d_pC_per_N": null, "size_of_hydrostatic_d_pC_per_N": null, "largest_longitudinal_g_mV_m_per_N": null, "largest_thickness_coupling_k2_percent": null, "largest_shear_thickness_coupling_k2_percent": null, "largest_clamped_film_e31f_C_per_m2": null, "largest_harvesting_figure_GPa": null, "e_C_per_m2": null, "d_pC_per_N": null}, "ground_state": {"method": "r²SCAN+rVV10", "program": "dft", "energy_above_hull_meV_per_atom": 24, "magnetic_order": "antiferromagnetic"}, "notes_on_the_results": {"notes": ["Perturbation theory here doesn't take r²SCAN with spin, so the electronic permittivity, on which k² and g rest in part, is PBEsol+U's. HSE06 gave no electronic permittivity. The response to a field didn't converge with the k-points of our usual mesh, and no finer one was run. So PBEsol stood in for HSE06, with a U of 3.9 eV on Mn. In our tests PBEsol+U's value was 8 to 34% above HSE06's in seven magnets, and 81% in one with a narrow gap, so it doesn't compare well with another crystal's in HSE06.", "The numbers that follow are only as calculated, and are too unsure to count as results. In PBEsol+U the least direct gap is only 0.18 eV, under our limit of 0.3 eV, below which the response to a field may not be converged.", "Piezoelectric stress coefficients, with x along a and y in the plane of a and b: e₁₁ = −0.15, e₁₂ = −0.01, e₁₃ = 0.06, e₁₅ = 0.09, e₂₄ = −0.14, e₂₆ = 0.05, e₃₁ = 0.11, e₃₂ = −0.10, e₃₃ = −0.01 and e₃₅ = 0.02 C/m².", "Elastic constants, with the atoms free and no field: C₁₁ = 96.7, C₁₂ = 39.6, C₁₃ = 46.1, C₂₂ = 92.7, C₂₃ = 49.6, C₃₃ = 86.0, C₄₄ = 22.7, C₅₅ = 19.8, C₆₆ = 14.3, C₁₅ = −2.5, C₂₅ = −6.5, C₃₅ = 9.0 and C₄₆ = −6.3 GPa.", "The longitudinal e is largest in size along (x, y, z) = (−0.94, 0.00, 0.33), at +0.21 C/m². Of that, −0.58 comes from the electrons with the atoms held, and +0.79 from the atoms' shifts.", "A plate's most nearly longitudinal thickness vibration has a coupling k² of up to 0.4%, with the plate's normal along (x, y, z) = (−0.93, 0.00, 0.37). Along it, the static permittivity with the cell held is 12.8, and the stiffness against stretching is 95 GPa. A shear thickness vibration's k² is up to 0.7%, with the normal along (x, y, z) = (−0.64, 0.46, 0.62). Its motion is along (x, y, z) = (0.74, 0.62, 0.27), with an e of 0.15 C/m² in size and a stiffness at zero field of 26.4 GPa. The static permittivity along that normal is 13.3.", "In a film that its substrate holds in the plane, the transverse coefficient e₃₁,f, which is the charge on its faces for a stretch in the plane, is up to 0.18 C/m² in size, with the film's normal along (x, y, z) = (−0.19, 0.79, 0.58). With that normal, e₃₁,f is +0.18 C/m² for a stretch along (x, y, z) = (0.72, 0.51, −0.46), against +0.14 for one across that. Of the +0.18, −0.68 comes from the electrons with the atoms held, and +0.86 from the atoms' shifts, to which the vibration at 186 cm⁻¹ (62% Se and 30% In, by kinetic energy) gives +0.48. The harvesting figure e₃₁,f²/ε is up to 0.26 GPa, with the normal along (x, y, z) = (−0.95, 0.00, 0.33), where e₃₁,f is 0.17 C/m² in size and the film's relative permittivity is 12.8.", "In size, the largest longitudinal d is 3.5 pC/N, along (x, y, z) = (−0.93, 0.00, 0.37). The largest voltage coefficient g of a plate with electrodes on its faces, which is d over the free crystal's permittivity, both along its normal, is 30.5 mV m/N, along (x, y, z) = (−0.93, 0.00, 0.36). The largest shear coefficient of any cut is 6.1 pC/N in size, with the field along b, and the shear in a plane that contains the field. The hydrostatic coefficient, which is the polarisation that an equal pressure on all sides gives, is 0.6 pC/N in size.", "The electrons' and the atoms' parts largely cancel, so e and the figures that follow from it are rough.", "A comparison in PBEsol, with a U of 3.9 eV on Mn, without dispersion forces, on the crystal relaxed again, gave no result. In PBEsol+U the least direct gap is only 0.15 eV, under our limit of 0.3 eV, below which the response to a field may not be converged. That relaxation, and any run in PBEsol with phonons or Berry phases, count in this record's times, but not in its values."]}, "run_times": {"this_property": ["r²SCAN+rVV10 finite-difference Γ-point phonons with their ground state (12 atoms, 144 k-points, spin-polarised): 12 min on 16 vCPUs (AMD EPYC).", "r²SCAN+rVV10 single point with Berry-phase polarisation, 50 runs (12 atoms, spin-polarised): from 27 s to 3.5 min (both of those: 210 k-points) on 16 vCPUs, summing to 55 min.", "HSE06 single point (12 atoms, 36 k-points, spin-polarised): 47 s on 16 vCPUs (AMD EPYC).", "HSE06 DFPT permittivity and Born charges with their ground state (12 atoms, 36 k-points, spin-polarised): 31 min on 32 vCPUs (AMD EPYC).", "PBEsol+U single point, 6 runs (12 atoms, spin-polarised): from 12 s (24 k-points, light settings) to 26 s (48 k-points) on 4 vCPUs, summing to 1.8 min.", "PBEsol+U single point, 3 runs (12 atoms, spin-polarised): from 24 s (192 k-points) to 50 s (144 k-points) on 16 vCPUs, summing to 98 s.", "PBEsol+U search for the lowest filling of the orbitals, 3 runs (12 atoms, 8 k-points, spin-polarised, light settings): 8 to 15 s each on 4 vCPUs, summing to 32 s.", "PBEsol+U single point with band energies, 8 runs (12 atoms, 144 k-points, spin-polarised): from 17 s (bands at 23 k-points) to 75 s (bands at 250 k-points) on 16 vCPUs (AMD EPYC), summing to 4.6 min.", "PBEsol+U DFPT permittivity and Born charges with their ground state (12 atoms, 144 k-points, 510-point k-mesh for the density and further k-points of its own for the field's response, spin-polarised): 8.7 min on 32 vCPUs (Intel Xeon).", "PBEsol+U relaxation (12 atoms, 64 k-points, spin-polarised, 5 steps): 31 s on 16 vCPUs (AMD EPYC).", "Together these used 41 vCPU-hours."]}}